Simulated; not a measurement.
{"formula": "TaSi2", "space_group": "P6_222", "property": "dilute substitutional solute", "of": {"solute": "Ti"}, "method": {"name": "r²SCAN supercell, relaxed in a fixed cell and corrected for its strain", "program": "dft", "known_error": "In pure non-magnetic metals, plain r²SCAN missed 22 measured heats of solution by 0.13 eV on average and up to 0.5, 32 changes of volume by 0.6 Å³ and up to 3.8, with transition metals' the worst, and 18 bindings with a vacancy by 0.07 eV and up to 0.2, and all three heats at saturation were 0.3 to 0.7 eV too high; no compound was checked."}, "notes": ["One atom of Ti took the place of one of Ta or Si in a supercell of 72 atoms that repeats every 9.6 Å, and the atoms were relaxed in the fixed cell. Each of two unlike sites was calculated.", "No site between the atoms was calculated. Each relaxation kept its starting symmetry, so a lower form with less would have been missed. Zero-point motion and the entropy of vibrations are left out.", "The values leave out spin–orbit coupling."], "values": {"replaces": "Ta", "heat_of_solution_from_its_element_eV": -1.72, "chemical_potential_of_the_replaced_atom_for_that_heat_from_its_element_eV": -1.38, "heat_of_solution_at_saturation_eV": 0.0, "change_of_volume_Å3_per_solute_atom": -1.2, "strongest_binding_with_a_neighbouring_vacancy_eV": -0.04, "that_vacancy_is_of": "Si"}, "structure": {"cell": {"a": 4.78, "c": 6.555}, "sites": [["Ta", "3c", 0.5, 0, 0], ["Si", "6i", 0.1583, 0.3166, 0]], "relaxed_in": "r²SCAN", "starting_structure": "a calculated one from the Materials Project"}, "ground_state": {"method": "r²SCAN", "program": "dft", "energy_above_hull_meV_per_atom": 0, "magnetic_order": "none"}, "notes_on_the_results": {"notes": ["Its heat of solution on Ta is −1.72 eV, counted from ω-Ti (space group P6/mmm, lower in r²SCAN than its usual form), so dissolving it gives off heat. That is for the growth of the host that favours the solute most, with a chemical potential, counted from the element at 0 K, of −1.38 eV for Ta, in equilibrium with elemental Si. It would be 0.68 eV on Si, in the growth that favours each. So those differences aren't site preferences. In a growth in which the host is poorest in Ta, the Ti prefers the site of Ta to that of Si by 2.62 eV. In a growth in which the host is poorest in Si, the Ti prefers the site of Ta to that of Si by 1.95 eV. At saturation the heat on Ta is 0.00 eV, with chemical potentials, counted from the elements at 0 K, of −1.72 eV for Ti and −1.38 eV for Ta, in equilibrium with solid TiTa₂Si₆ from Alexandria. That heat depends on how stable solid TiTa₂Si₆ really is, for which only a predicted structure was used. With little or no cost even then, it may dissolve far beyond the dilute limit, or form a compound that isn't listed.", "Relaxing moves the nearest atoms: 10 Si by 0.02 Å inwards on average. By the cell's stress and the host's bulk modulus, each atom of Ti would shrink the crystal by 1.2 Å³, or 9% of a mean atom's volume. The Ti has next to no moment.", "Its binding energy with a vacancy of Si at 2.83 Å is −0.04 eV, so they repel. There the Ti, which is on Ta, moves 0.08 Å away from the empty site. With other neighbours it is −0.08 eV for Si at 2.60 Å, −0.10 eV for Si at 2.73 Å and −0.13 eV for Ta at 3.24 Å. Each is counted from the solute and the vacancy in cells of their own, with every cell corrected for its strain. A lone vacancy takes 2.02 eV on Si and 2.12 eV on Ta, in the growth for which the heat of solution is given."]}, "run_times": {"this_property": ["Choice of a supercell: 3 s on 16 vCPUs (AMD EPYC).", "r²SCAN single point, 3 runs (9 atoms, 1,440 k-points): 17 to 19 s each on 4 vCPUs (AMD EPYC), summing to 53 s.", "r²SCAN single point, 20 runs: from 59 s (72 atoms, 18 k-points, spin-polarised) to 6.2 min (71 atoms, 180 k-points) on 16 vCPUs (AMD EPYC), summing to 49 min.", "r²SCAN relaxation in a fixed cell, 16 runs (18 k-points): from 38 s (72 atoms, 4 steps) to 93 s (71 atoms, 6 steps) on 16 vCPUs, summing to 16 min.", "Together these used 17 vCPU-hours.", "Its runs, timed or not, include those on the perfect crystal, but not any shared ones behind its elements' energies and its competing phases."]}}